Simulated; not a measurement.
{"formula": "C17H21NO", "space_group": "P-1", "property": "effective masses", "method": {"name": "r²SCAN+rVV10 without spin–orbit coupling or phonons, as the bare bands' conductivity masses, averaged over each edge's carriers at 300 K", "program": "The DFT code and BoltzTraP2 26.3.1"}, "notes": ["A carrier's mass is the harmonic mean over directions.", "The distance to the next band is the least at one k-point, among the states within 0.1 eV of the edge.", "Values are capped at 50 mₑ. A heavier mass is only rough, and the interpolation's noise can make it far too light.", "Coordinates of k are in the reciprocal axes of the conventional cell.", "The remaining notes are on the crystal's structure and ground state.", "In a crystal of molecules, the gap in r²SCAN+rVV10 was typically 35 to 45% narrower than by G₀W₀ in our tests."], "caution": "Some of these results are doubtful; see the notes after them.", "structure": {"cell": {"a": 6.413, "b": 6.515, "c": 15.511, "alpha": 95.41, "beta": 90.57, "gamma": 98.3}, "sites": [["C", "2i", 0.0523, 0.4004, 0.3886], ["C", "2i", 0.0942, 0.7283, 0.3248], ["C", "2i", 0.0991, 0.3297, 0.7175], ["C", "2i", 0.1109, 0.1814, 0.8651], ["C", "2i", 0.1333, 0.2531, 0.4451], ["C", "2i", 0.1439, 0.6576, 0.6539], ["C", "2i", 0.1728, 0.5943, 0.3781], ["C", "2i", 0.1906, 0.392, 0.9161], ["C", "2i", 0.2105, 0.2086, 0.7756], ["C", "2i", 0.2176, 0.5224, 0.7075], ["C", "2i", 0.2341, 0.0337, 0.9098], ["C", "2i", 0.24, 0.2956, 0.1871], ["C", "2i", 0.3803, 0.6614, 0.4251], ["C", "2i", 0.4238, 0.3811, 0.8979], ["C", "2i", 0.4237, 0.3521, 0.7986], ["C", "2i", 0.4531, 0.1693, 0.929], ["C", "2i", 0.438, 0.2864, 0.239], ["H", "2i", 0.0172, 0.1145, 0.4487], ["H", "2i", 0.0595, 0.865, 0.139], ["H", "2i", 0.1331, 0.5238, 0.8899], ["H", "2i", 0.1702, 0.326, 0.5109], ["H", "2i", 0.1549, 0.3947, 0.985], ["H", "2i", 0.1103, 0.2057, 0.2178], ["H", "2i", 0.1865, 0.8784, 0.3165], ["H", "2i", 0.1595, 0.9891, 0.9697], ["H", "2i", 0.2044, 0.4527, 0.1827], ["H", "2i", 0.237, 0.8055, 0.6447], ["H", "2i", 0.2352, 0.058, 0.7435], ["H", "2i", 0.2449, 0.8909, 0.8681], ["H", "2i", 0.278, 0.2026, 0.4193], ["H", "2i", 0.2532, 0.2212, 0.1215], ["H", "2i", 0.3582, 0.6908, 0.4949], ["H", "2i", 0.4621, 0.8044, 0.4022], ["H", "2i", 0.4204, 0.8972, 0.1053], ["H", "2i", 0.4407, 0.7168, 0.2262], ["H", "2i", 0.4836, 0.5418, 0.4171], ["H", "2i", 0.4944, 0.1867, 0.998], ["H", "2i", 0.4629, 0.4899, 0.0733], ["O", "2i", 0.4587, 0.1287, 0.2744], ["N", "2i", 0.4083, 0.5448, 0.7563]], "relaxed_in": "r²SCAN+rVV10", "starting_structure": "a measured one from the Crystallography Open Database"}, "values": {"electron_mass_mₑ": 2.8, "electron_masses_by_direction_mₑ": {"at 2° from a": 1.3, "at 6° from b": 3.6, "normal to the ab plane": "over 50"}, "electron_density_of_states_mass_mₑ": 3.2, "effective_density_of_conduction_states_at_300_K_per_cm3": 1.4e+20, "conduction_bottom_at": "zone-boundary point k = (0, 0.5, 0)", "distance_to_the_next_conduction_band_eV": 0.03, "hole_mass_mₑ": 3.3, "hole_masses_by_direction_mₑ": {"at 5° from a": 1.2, "at 8° from the normal to the ac plane": 9.5, "normal to the ab plane": "over 50"}, "hole_density_of_states_mass_mₑ": 4.4, "effective_density_of_valence_states_at_300_K_per_cm3": 2.3e+20, "valence_top_at": "zone-boundary point k = (0, 0.5, −0.5)", "distance_to_the_next_valence_band_eV": 0.02}, "ground_state": {"method": "r²SCAN+rVV10", "program": "dft", "energy_above_hull_meV_per_atom": 106, "magnetic_order": "none"}, "notes_on_the_results": {"notes": ["Electrons, whose edge lies at the zone-boundary point k = (0, 0.5, 0): 1.26 mₑ at 2° from a, 3.56 at 6° from b and 83 normal to the ab plane, with a harmonic mean of 2.76. Their density-of-states mass, with all bands and valleys, is 3.20 mₑ. At the edge's own wavevector, the next band lies 0.05 eV higher. Among the states within 0.1 eV of the edge, that vertical distance falls to about 0.03 eV.", "The valence band comes within 0.02 eV of its top at the zone-boundary point k = (0, 0.5, 0) too.", "Holes, whose edge lies at the zone-boundary point k = (0, 0.5, −0.5): 1.23 mₑ at 5° from a, 9.49 at 8° from the normal to the ac plane and 530 normal to the ab plane, with a harmonic mean of 3.26. Their band comes within 0.02 eV of that edge at the zone-boundary point k = (0, 0.5, 0), where the gap counts as direct. Their density-of-states mass, with all bands and valleys, is 4.40 mₑ. At the edge's own wavevector, the next band lies 0.04 eV lower. Among the states within 0.1 eV of the edge, that vertical distance falls to about 0.02 eV.", "The remaining notes are on the crystal's structure and ground state.", "Its volume ends 8% smaller than in the measured structure from which it began. The calculation leaves out thermal and zero-point expansion."], "on_the_method": {"known_error": "We have no test on crystals of molecules or on bands as narrow as its holes', whose masses depend strongly on the functional, and whose real carriers often hop as small polarons."}}, "run_times": {"this_property": ["r²SCAN+rVV10 single point with band energies, 5 runs (80 atoms, 16 k-points): from 27 s (bands at 242 k-points) to 94 s (bands at 320 k-points) on 16 vCPUs, summing to 4.3 min.", "BoltzTraP2, band interpolation and Boltzmann transport (80 atoms, 5 bands, 529 irreducible k-points): 4 s on 4 vCPUs (AMD EPYC).", "Together these used 69 vCPU-minutes."]}}